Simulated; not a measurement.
{"formula": "CsNa2Hg2F7", "space_group": "I4/mmm", "property": "refractive index and optical absorption", "method": {"name": "r²SCAN by independent particles, moved to HSE06's gap, without excitons, local fields, phonons or spin–orbit coupling", "program": "dft", "known_error": "In our tests on 54 crystals with direct gaps over 1.2 eV, it missed the refractive index measured below the gap by 3% on average, while Abbe numbers were about a quarter too high, and absorption near the edge was often only half the measured."}, "notes": ["If p, d or f levels of Hg form a band edge, spin–orbit coupling mixes them, which can brighten a weak or forbidden transition, though not one that parity forbids, and can shrink the spread between polarisations.", "The onsets share the error of HSE06's gap. In our tests on 150 semiconductors to which it gave 1 to 4 eV, HSE06 missed the measured gap by 0.3 eV on average, and was up to about 1 eV too narrow in ionic ones.", "Coordinates of k are in the reciprocal axes of the conventional cell.", "The remaining notes are on the crystal's structure and ground state.", "The gap of a halide in r²SCAN is typically 25 to 35% too narrow, by our tests.", "With spin–orbit coupling a gap in r²SCAN is usually too narrow, so it needn't be nearer the real one than the gap without."], "caution": "Some of these results are doubtful; see the notes after them.", "structure": {"cell": {"a": 4.601, "c": 18.908}, "sites": [["Cs", "2a", 0, 0, 0], ["Na", "4d", 0, 0.5, 0.25], ["Hg", "4e", 0, 0, 0.3806], ["F", "2b", 0, 0, 0.5], ["F", "4e", 0, 0, 0.2596], ["F", "8g", 0, 0.5, 0.1246]], "relaxed_in": "r²SCAN", "starting_structure": "a calculated one from the Alexandria database"}, "values": {"refractive_index_at_long_wavelengths": 1.6, "electronic_permittivity": 2.57, "refractive_index_at_589_nm": 1.63, "refractive_index_at_589_nm_by_polarisation": {"across c": 1.63, "along c": 1.61}, "birefringence_at_long_wavelengths": 0.017, "birefringence_at_589_nm": 0.021, "abbe_number": 32, "onset_of_direct_absorption_at_1_per_μm_eV": 4.71, "onset_above_band_gap_eV": 1.93, "onset_of_direct_absorption_at_10_per_μm_eV": 5.13, "direct_absorption_at_589_nm_per_μm": 0, "efficiency_of_an_ideal_solar_cell_0.5_μm_thick_by_direct_absorption_percent": 0.0}, "ground_state": {"method": "r²SCAN", "program": "dft", "energy_above_hull_meV_per_atom": 22, "magnetic_order": "none"}, "notes_on_the_results": {"notes": ["Every transition is moved up by 1.29 eV, which makes the least direct gap 4.65 eV, as in HSE06. The band gap in HSE06 is 2.78 eV, and without phonons nothing is absorbed between the two.", "The transition across r²SCAN's least direct gap, at a point near k = (0.18, 0, 0), is weak: its Kane energy 2|p|²/m is 0.07 eV, as a mean over polarisations (0.00 across c and 0.20 along c). The first transition at that point whose mean Kane energy is 1 eV or more lies 0.40 eV higher.", "Some polarisation reaches 1 per μm at 4.66 eV, and at 4.97 eV all of them do, a spread of 0.30 eV. By axis, it is first reached at 4.97 eV across c and 4.66 eV along c.", "Up to 12 eV, the mean ε₂, smoothed by 0.1 eV, has peaks of 2.6 at 6.0 eV, 2.0 at 6.7 eV and 0.78 at 9.4 eV.", "Sunlight (AM1.5G) offers 3.3 mA/cm² above the band gap of 2.78 eV, of which a film 500 nm thick on a mirror, with no reflection at its front, absorbs 0.0 by direct transitions. With only the radiative loss of a perfect absorber with that gap, a film's efficiency would be 0.0%. With so indirect a gap a real film also absorbs with a phonon's help, as silicon does, and could be far more efficient.", "Spin–orbit coupling, which is left out, narrows the least direct gap by 0.13 eV, and may move the onsets by as much."]}, "run_times": {"this_property": ["HSE06 single point with band energies (12 atoms, 75 k-points, bands at 5 k-points): 25 s on 16 vCPUs (Intel Xeon).", "r²SCAN single point with independent-particle optics (12 atoms, 72 k-points, 99 bands, k·p interpolation between the k-points): 52 s on 4 vCPUs (Intel Xeon).", "r²SCAN single point with independent-particle optics (12 atoms, 72 k-points, 1 k-point for the optics, 21 empty bands): 13 s on 4 vCPUs (Intel Xeon).", "Together these used 11 vCPU-minutes."]}}